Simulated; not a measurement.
{"step": "AlH3(N(CH3)3)* → AlH2(N(CH3)3)* + H*", "face": "Al₃Ti(110)", "about": "Part of a network of reactions for the thermal atomic layer deposition of Al3Ti on itself. The slab was cut from the crystal at rev-vdW-DF2's lattice (a = 3.833, c = 8.610 Å), and is 8.1 Å thick, with its lowest 57% of atoms held and Al outermost. In rev-vdW-DF2 it had the lowest surface energy of 23 endings of 9 low-index faces that aren't polar, each in its smallest cell, at chemical potentials midway between those of the film's equilibria with its two neighbouring solids. In rev-vdW-DF2's tests of this slab with Cl, CO and an adatom, a finer k-mesh than the energies' moved an energy of adsorption by up to 0.03 eV (1.9%), a wider cell (where the site was the same) by 0.007 eV (0.5%), and more held layers by 0.07 eV (4.5%), where the percentages are of those energies' mean size.", "method": "Plane-wave PAW DFT in our DFT code. rev-vdW-DF2 made the structures and vibrations, from starts that learned potentials proposed, and r²SCAN+rVV10, optB88-vdW and RPBE are single points on those structures. optB88-vdW is close kin to rev-vdW-DF2, so their agreement shows little, and RPBE has no dispersion, so it binds large fragments too weakly. A star marks what is adsorbed. Each fragment is alone in its cell on a clean face, where a film that grows is crowded and rough. Energies are electronic, with no zero-point energy unless they say so. The slab is Al66Ti18, with its lowest 48 atoms held, in a cell of 1.40 nm² by 27.5 Å, with a dipole correction. Its k-mesh is 2×2 shifted for structures and 3×3 shifted for energies, which are extrapolated from a Gaussian smearing of 0.2 eV. Each energy had a search for lower electronic states. rev-vdW-DF2's also tested for a magnet, and the other methods have spin only where it found one. Wavenumbers are with the slab held still, so by the reduced mass the stretch of a bond to one of its atoms is too low, by up to about half where that atom is much the lighter. Reactants and products are each at their lowest found, and apart, from runs that aren't among those timed here. For a metal complex that any cycle doses, a whole silane, H2, O2, O3 and N2O, that is only among the forms in which it lands from the gas. Free molecules and solids were relaxed in rev-vdW-DF2 too, in cells and meshes of their own, and each method has one cutoff for them and the slab. Atoms count as bonded within 1.22 times the sum of their covalent radii plus 0.1 Å, and hollows of different stacking aren't told apart.", "search": "The learned potential PET-MAD began 18 scans and 40 guesses with the bonds half made, and refined the lowest, which it also tried at 24 other places. Another learned potential climbed from 32 copies of the lowest tops. DFT tried 3 of the lowest paths, and a lower one may exist. Moves between sites and conformers are taken to be faster than the step. One calculator jumped between all these structures, which is the likely cause of any warning on its trajectory's energy.", "known_errors": ["Against 15 barriers of small molecules on Ru, Rh, Ir and NiAl, derived from measurements (three are those of functionals that match molecular beams, one of them RPBE), the mean absolute error was 0.41 eV (46% of the mean size) in rev-vdW-DF2, 0.50 (55%) in r²SCAN+rVV10, 0.35 (39%) in optB88-vdW and 0.16 (18%) in RPBE. On average rev-vdW-DF2 put the 7 from the gas 0.56 eV (77%) too low, the 5 splittings on the surface 0.29 eV (31%) too low and the 3 recombinations 0.28 eV (22%) too high. In rev-vdW-DF2, 29 differences between them of over 0.2 eV (0.87 on average) were 58% off, and 86% had the right sign. So rev-vdW-DF2 missed our pass mark (0.2 eV and 25%, with differences under 50% off and 85% right in sign). RPBE met it. Trends between faces are barely tested. No measured case had a halogen, a precursor or a large ligand, or was on Mo or a silicide.", "In all 26 whole reactions that were checked against tabulated enthalpies (of metal halides, carbonyls and RuO₄), all four methods put the way from the gaseous precursor to the film too far uphill, by a mean 1.6 to 1.9 eV a molecule (47% to 57% of the mean size). Their spread doesn't show this error, and how it's shared among the steps is unknown.", "A random 162 steps were searched again on PET-MAD alone, about three times as hard and from another seed. In rev-vdW-DF2 its top was over 0.1 eV lower (about 14% of a typical barrier) in 24, and that much higher in 11. Only 10 of the lower ones were converged saddles that lead to the products, and those were at most 0.5 eV lower.", "As a test of the program alone, VASP made r²SCAN+rVV10 single points on the same structures for 1099 steps of smaller fragments without spin. Its barriers differed from our DFT code's by a mean 0.004 eV (0.6% of their mean size), and by at most 0.03."], "outcome": "The top is a saddle that was converged on DFT's forces, with a negative curvature along its mode. DFT relaxations from its two sides gave the structures before and after it. Those could stop at 0.05 eV/Å, so either may be a shelf and no true minimum.", "top_above_the_reactants_eV": {"rev-vdW-DF2": 0.06, "r²SCAN+rVV10": 0.06, "optB88-vdW": 0.11, "RPBE": 0.15, "range": "0.09 eV, of values near zero (0.05 eV without RPBE)"}, "top_above_the_free_molecule_eV": {"rev-vdW-DF2": -1.4, "r²SCAN+rVV10": -1.62, "optB88-vdW": -1.27, "RPBE": -0.47, "range": "1.15 eV, 97% of their mean size (0.35 eV without RPBE)", "signs": "agree"}, "reaction_energy_eV": {"rev-vdW-DF2": -0.16, "r²SCAN+rVV10": -0.19, "optB88-vdW": -0.12, "RPBE": -0.11, "range": "0.08 eV, 55% of their mean size (0.07 eV without RPBE)", "signs": "agree"}, "rates": {"about": "By transition-state theory, at kT/h over the highest in free energy of the top and the two sides, with no tunnelling, diffusion or count of equivalent paths. Where two fragments meet, a constant is per site, and is to be multiplied by both coverages. The adsorbate's atoms vibrate harmonically on a rigid slab, with imaginary modes and those under 50 cm⁻¹ raised to that, which understates the entropy of what is loosely bound.", "°C": [200, 300, 400], "forward": {"rev-vdW-DF2_zero_point_change_to_the_top_eV": -0.06, "rev-vdW-DF2_prefactor_over_the_top_at_300_°C_per_s": "9.7e+12", "log10_rate_constant_per_s": {"rev-vdW-DF2": [13.0, 13.0, 13.1], "r²SCAN+rVV10": [13.0, 13.0, 13.1], "optB88-vdW": [12.3, 12.5, 12.6], "RPBE": [11.9, 12.1, 12.3], "range": [1.1, 0.9, 0.8], "range_without_RPBE": [0.7, 0.5, 0.5]}}, "backward": {"rev-vdW-DF2_zero_point_change_to_the_top_eV": -0.05, "rev-vdW-DF2_prefactor_over_the_top_at_300_°C_per_s": "8.8e+12", "log10_rate_constant_per_s": {"rev-vdW-DF2": [11.1, 11.4, 11.7], "r²SCAN+rVV10": [10.8, 11.2, 11.5], "optB88-vdW": [10.9, 11.3, 11.6], "RPBE": [10.6, 11.0, 11.4], "range": [0.5, 0.4, 0.3], "range_without_RPBE": [0.3, 0.2, 0.2]}}, "from_the_gas": {"about": "Of an ideal gas that is trapped at every collision, and then either leaves or takes this step, on 15 sites a nm².", "collisions_per_site_and_s_at_10_Pa": [8600.0, 7800.0, 7200.0], "log10_chance_per_collision": {"rev-vdW-DF2": [0.0, 0.0, 0.0], "r²SCAN+rVV10": [0.0, 0.0, 0.0], "optB88-vdW": [0.0, 0.0, 0.0], "RPBE": [-0.2, -0.6, -1.1], "range": [0.2, 0.6, 1.1], "range_without_RPBE": [0.0, 0.0, 0.0]}}}, "in_rev-vdW-DF2": {"apart": {"AlH3(N(CH3)3)*": "Al to 4 Al and 1 Ti; H to 1 Al (×3)", "AlH2(N(CH3)3)*": "Al to 4 Al and 1 Ti; H to 1 Al (×2)", "H*": "H to 2 Al and 1 Ti"}, "along_the_path": {"before": {"eV_against_the_top_on_the_structures_mesh": -0.03, "parting_Al1–H17_Å": 1.86, "bonded": "Al to 2 Al and 1 Ti; H to 1 Al (×2); H to 1 Al and 1 Ti"}, "top": {"eV_against_the_top_on_the_structures_mesh": 0.0, "parting_Al1–H17_Å": 2.17, "bonded": "Al to 2 Al and 1 Ti; H to 1 Al (×2); H to 1 Al and 1 Ti"}, "after": {"eV_against_the_top_on_the_structures_mesh": -0.01, "parting_Al1–H17_Å": 2.45, "bonded": "Al to 2 Al and 1 Ti; H to 1 Al (×2); H to 2 Al and 1 Ti"}}, "at_the_top": {"bonds_to_the_slab_Å": {"Al1–Al(s)": [2.63, 2.7], "Al1–Ti(s)": [2.63], "H15–Al(s)": [1.86], "H16–Al(s)": [1.89], "H17–Ti(s)": [1.88], "H17–Al(s)": [1.91]}, "own_bonds_Å": {"Al1–N6": 2.1, "C2–N6": 1.49, "N6–C7": 1.49, "N6–C11": 1.49, "Al1–H15": 1.75, "Al1–H16": 1.73}, "bader_charge_e": -1.22, "bader_charges_e": {"Al1": 1.39, "C2": 0.28, "N6": -1.12, "C7": 0.28, "C11": 0.27}, "work_function_eV": {"clean": 4.3, "with_it": 3.09}, "d_band_centre_of_the_bonded_atoms_when_clean_eV": 1.23, "largest_move_of_a_slab_atom_Å": 0.16, "wavenumbers_cm-1": "317i 45 64 70 128 163 184 244 252 288 302 316 330 414 417 467 497 594 692 799 892 973 975 1030 1050 1081 1086 1210 1218 1224 1243 1260 1305 1386 1388 1422 1423 1428 1432 1448 1453 1458 2914 2919 2931 2984 2991 3015 3017 3041 3051", "structure_Å": "Al1 0.00 0.00 1.30; C2 1.34 -1.55 3.45; H3 0.40 -2.11 3.49; H4 2.00 -1.98 2.69; H5 1.84 -1.59 4.44; N6 1.05 -0.13 3.11; C7 0.20 0.46 4.18; H8 0.71 0.36 5.15; H9 0.01 1.51 3.96; H10 -0.76 -0.08 4.21; C11 2.33 0.62 3.04; H12 2.85 0.56 4.01; H13 2.14 1.67 2.80; H14 2.97 0.18 2.26; H15 -0.80 1.48 1.78; H16 -0.99 -1.34 1.76; H17 1.80 0.47 0.18; Ti(s) 0.66 0.07 -1.25; Al(s) -0.82 -2.18 0.08; Al(s) -0.80 2.28 0.10; Al(s) 1.95 2.34 -0.09"}}, "run_times": ["a search for a fragment's poses with the learned potential PET-MAD (101 atoms): 839 s on 16 vCPUs (AMD EPYC).", "a search for a step's saddles with the learned potential PET-MAD (101 atoms): 947 s on 16 vCPUs (AMD EPYC).", "rev-vdW-DF2 search for a saddle and its ends in our DFT code, with the learned potential PET-MAD choosing the steps, 2 runs (101 atoms): 297 to 376 s each on 16 vCPUs (AMD EPYC, Intel Xeon).", "rev-vdW-DF2 relaxation of a slab in our DFT code (84 atoms): 22 s on 16 vCPUs (AMD EPYC).", "rev-vdW-DF2 single point on a slab in our DFT code, with a search for lower electronic states, 3 runs (84 to 101 atoms): 15 to 331 s each on 16 vCPUs (AMD EPYC, Intel Xeon).", "r²SCAN+rVV10 single point on a slab in our DFT code, with a search for lower electronic states, 2 runs (84 to 101 atoms): 85 to 240 s each on 16 vCPUs (AMD EPYC).", "optB88-vdW single point on a slab in our DFT code, with a search for lower electronic states, 2 runs (84 to 101 atoms): 29 to 72 s each on 16 vCPUs (AMD EPYC, Intel Xeon).", "RPBE single point on a slab in our DFT code, with a search for lower electronic states, 2 runs (84 to 101 atoms): 21 to 37 s each on 16 vCPUs (AMD EPYC).", "searches for saddles and their ends with a learned potential, and not DFT (101 atoms): 8 s on one shared H100.", "rev-vdW-DF2 force constants of an adsorbate by finite differences in our DFT code, 3 runs (101 atoms): 550 to 1,523 s each on 16 vCPUs (AMD EPYC, Intel Xeon)."]}